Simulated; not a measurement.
{"formula": "K2EuMgSb2", "space_group": "Pmc2_1", "property": "Mössbauer parameters", "of": {"nucleus": "121Sb"}, "method": {"name": "r²SCAN+rVV10", "program": "dft", "known_error": "In our tests its isomer shifts missed 16 measured ones by 0.5 mm/s on average, and its quadrupole couplings missed 83 measured ones of various elements, three of them Sb's, by 10% in the median."}, "notes": ["The parameters are for atoms at rest. Velocities are for the γ ray of 37.13 keV. The coupling is eQVzz, for the ground level's tabulated quadrupole moment Q of −543 mb (Stone, IAEA, INDC(NDS)-0833, 2021). A site's number counts its element's sites in the structure's order.", "The hyperfine field rests on the calculated magnetic order, leaves out its orbital and dipolar parts, and isn't given as a value. At Sb in Pd₂MnSb it was 15% too large (Phys. Rev. C 13, OSTI 7362589).", "The isomer shift is against InSb, from the density at the nucleus by a straight line that is fitted to the measured shifts of 16 sites. In our tests that line put InSb itself at +0.47 mm/s, and not at zero. How well it ranks similar crystals hasn't been tested.", "Spin–orbit coupling is left out, which can move the gradients at and beside Eu and Sb. In our tests it moved some heavy elements' by next to nothing, and Bi's in Bi₂Se₃ by over half.", "The gradients are those of the magnetic state, whose order, uneven filling of the orbitals or slight distortion can give a site a gradient or an asymmetry that the structure's symmetry forbids.", "Where the asymmetry is near 1, the signs and Vzz's axis say little.", "The remaining notes are on the crystal's structure and ground state.", "r²SCAN can make the volume of a compound of divalent Eu 5% too small.", "r²SCAN puts europium's filled 4f states too high, so the real gap may be much wider than r²SCAN's.", "The ground state's two gaps alone don't show whether spin–orbit coupling has inverted the bands.", "r²SCAN+rVV10 can choose the wrong magnetic order, or give one to a crystal that really has none."], "caution": "The crystal's structure or ground state is in some doubt; see the notes after the results.", "structure": {"cell": {"a": 4.954, "b": 9.786, "c": 8.032}, "sites": [["K", "2a", 0, 0.1594, 0], ["K", "2b", 0.5, 0.0756, 0.304], ["Eu", "2a", 0, 0.4559, 0.3312], ["Mg", "2b", 0.5, 0.3263, 0.6747], ["Sb", "2a", 0, 0.1919, 0.581], ["Sb", "2b", 0.5, 0.3925, 0.0441]], "relaxed_in": "r²SCAN+rVV10", "starting_structure": "a calculated one, made by putting other elements into a structure from the Materials Project or the Crystallography Open Database and relaxing it with the learned potential PET-OMat"}, "values": {"sites": {"Sb1": {"isomer_shift_mm_per_s": 1.3, "quadrupole_coupling_mm_per_s": 4.43, "Vzz_1e21_V_per_m2": -10.1, "asymmetry": 0.49, "Vzz_axis": "at 88° to its shortest bond (to Mg)", "contact_hyperfine_field_T": null}, "Sb2": {"isomer_shift_mm_per_s": 1.41, "quadrupole_coupling_mm_per_s": -4.66, "Vzz_1e21_V_per_m2": 10.6, "asymmetry": 0.92, "Vzz_axis": "at 27° to its shortest bond (to Mg)", "contact_hyperfine_field_T": null}}, "mean_isomer_shift_mm_per_s": 1.36}, "ground_state": {"method": "r²SCAN+rVV10", "program": "dft", "energy_above_hull_meV_per_atom": 1, "magnetic_order": "ferromagnetic", "kind_of_order_is_decided_in_this_method": false}, "notes_on_the_results": {"notes": ["At Sb1 the calculation gives a contact hyperfine field of −1.7 T, counted as positive along the crystal's net spin moment.", "At Sb2 the calculation gives a contact hyperfine field of −10.8 T, counted as positive along the crystal's net spin moment.", "By Löwdin's projections, Sb1's valence shell holds 1.70 s and 4.68 p electrons, of which the p orbital along the axis of Vzz holds 1.60 electrons, and the two across it 1.54 each on average; Sb2's valence shell holds 1.60 s and 4.41 p electrons, of which the p orbital along the axis of Vzz holds 1.46 electrons, and the two across it 1.48 each on average. These counts move charge from anions to cations, so they compare only between sites with like neighbours, and to about 0.03 electron. In our tests an imbalance of under 0.2 electron followed the gradient poorly. In a few test crystals an s electron was worth about −19 mm/s of shift, and a p electron +1.", "The remaining notes are on the crystal's structure and ground state.", "The magnetic order is undecided, since the lowest states are too close to rank with confidence."]}, "run_times": {"this_property": ["r²SCAN+rVV10 single point with electric field gradients (12 atoms, 96 k-points, spin-polarised): 1.8 min on 16 vCPUs (Intel Xeon).", "r²SCAN+rVV10 single point (12 atoms, 96 k-points, spin-polarised): 99 s on 16 vCPUs (Intel Xeon).", "Together these used 55 vCPU-minutes."]}}